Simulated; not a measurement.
{"formula": "Y3ScO6", "space_group": "Cmc2_1", "property": "band gap", "method": {"name": "HSE06, without phonons or spin–orbit coupling, but for the values that name the coupling", "program": "dft"}, "notes": ["HSE06's band edges were sought on its k-mesh, at points where the ground state's bands lie at or near their edges, and where its own levels pointed to a narrower gap. So a place that symmetry doesn't fix is usually taken from those bands, and is only rough.", "Coordinates of k are in the reciprocal axes of the conventional cell."], "caution": "The crystal's structure or ground state is in some doubt; see the notes after the results.", "structure": {"cell": {"a": 8.909, "b": 10.938, "c": 5.533}, "sites": [["Y", "4a", 0, 0.1028, 0], ["Y", "8b", 0.1998, 0.3874, 0.053], ["Sc", "4a", 0, 0.3388, 0.57], ["O", "4a", 0, 0.2775, 0.2254], ["O", "4a", 0, 0.4825, 0.8346], ["O", "8b", 0.1557, 0.2477, 0.7494], ["O", "8b", 0.1608, 0.0147, 0.2743]], "relaxed_in": "r²SCAN", "starting_structure": "a calculated one from the Alexandria database"}, "values": {"band_gap_eV": 5.39, "gap_type": "direct", "valence_top_at": "near k = (0.81, 0, 0)", "conduction_bottom_at": "near k = (0.81, 0, 0)", "least_direct_gap_eV": 5.39, "band_gap_with_spin_orbit_eV": 5.39}, "ground_state": {"method": "r²SCAN", "program": "dft", "energy_above_hull_meV_per_atom": 66, "band_gap_eV": 4.3, "magnetic_order": "none"}, "notes_on_the_results": {"notes": ["The conduction bands are as low at the zone-boundary point k = (0, 1, 0), to within 0.01 eV.", "Spin–orbit coupling doesn't change the gap in r²SCAN on this structure, and so is taken not to change HSE06's.", "The remaining notes are on the crystal's structure and ground state.", "The crystal lies 66 meV per atom above another structure of this formula, one built by analogy with a form of Ho₃ScO₆, in space group R-3."], "on_the_method": {"known_error": "In our tests on crystals other than halides to which it gave 4 to 6 eV, HSE06 missed 14 measured band gaps by 0.4 eV on average, nearly always too narrow, and 28 edges of absorption by as much, either way."}}, "run_times": {"this_property": ["HSE06 single point with band energies (20 atoms, 36 k-points, bands at 6 k-points): 40 s on 16 vCPUs (AMD EPYC).", "r²SCAN+SOC single point with band energies (20 atoms, 36 k-points, with a search for the band edges over many further k-points): 41 s on 16 vCPUs (AMD EPYC).", "Together these used 22 vCPU-minutes.", "Of these, the runs added for a study of the band edges with spin–orbit coupling (methods run: r²SCAN+SOC) used 11 vCPU-minutes.", "A calculation may also rest on runs that weren't added for it."]}}